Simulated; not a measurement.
{"fragment": "CH4", "formula": "CH4", "covered_by": "CH3*, 8 in the cell, or 7.2 a nm²", "face": "Mo(321)", "about": "Part of a network of reactions for the thermal atomic layer deposition of Mo on itself. The slab was cut from the crystal at rev-vdW-DF2's lattice (a = 3.149 Å), and is 8.2 Å thick, with its lowest 45% of atoms held. It has narrow (110) terraces, between close-packed steps. In rev-vdW-DF2's tests of this slab with Cl, CO and an adatom, a finer k-mesh than the energies' moved an energy of adsorption by up to 0.02 eV (0.9%), a wider cell (where the site was the same) by 0.010 eV (0.5%), and more held layers by 0.007 eV (0.4%), where the percentages are of those energies' mean size.", "method": "Plane-wave PAW DFT in our DFT code. rev-vdW-DF2 made the structures and vibrations, from starts that learned potentials proposed, and r²SCAN+rVV10, optB88-vdW and RPBE are single points on those structures. optB88-vdW is close kin to rev-vdW-DF2, so their agreement shows little. RPBE has no dispersion, so it binds large fragments too weakly, to the slab and to each other. A star marks what is adsorbed. Energies are electronic, with no zero-point energy unless they say so. PET-MAD ran with D3 dispersion. The slab is Mo66, with its lowest 30 atoms held, in a cell of 1.11 nm² by 25 Å, with a dipole correction. Its k-mesh is 2×2 shifted for structures and 3×3 for energies, which are extrapolated from a Gaussian smearing of 0.2 eV. Each energy had a search for lower electronic states. rev-vdW-DF2's also tested for a magnet, and the other methods have spin only where it found one. In a bond or a structure the slab's atoms are marked (s) and the layer's (l), and z is from the slab's highest atom under the layer alone. Atoms count as bonded within 1.22 times the sum of their covalent radii plus 0.1 Å, and hollows of different stacking aren't told apart. Wavenumbers are with the slab held still, so by the reduced mass the stretch of a bond to one of its atoms is too low, by up to about half where that atom is much the lighter. The layer is held still too, so the stretch of a heavy atom's bond to one of its light atoms can be several times too low. The layer's copies are spectators, and whatever the equation names is added to them. Every structure has that same count, which stay whole on the slab but are arranged anew, and its energy is taken against the layer alone, as its own search arranged it, which needn't be the lowest way. What is added can squeeze the spectators into the rest of a small cell, which can cost more than on a wide face at this coverage. Only a metal atom that is added, bare or in a complex, may bond to spectators, and not if one of its ligands is their like. Any other bond to one counts as another species, and so as another step. Whether such a layer would form, or last at a process's temperature, isn't tested here.", "the_layer_alone_in_rev-vdW-DF2": {"copies_by_their_bonds": {"C to 2 Mo": 6, "C to 3 Mo": 2}}, "known_errors": ["Against 9 binding energies of H, O and small molecules on Ru, Rh and Ir, derived from measurements, the mean absolute error was 0.33 eV (29% of the mean size) in rev-vdW-DF2, 0.49 (43%) in r²SCAN+rVV10, 0.33 (29%) in optB88-vdW and 0.29 (25%) in RPBE. In rev-vdW-DF2, all of them were too strong. RPBE's error is mostly that of NH₃ and two alkanes, which it binds too weakly or not at all. In rev-vdW-DF2, 7 differences between them of over 0.2 eV (0.61 on average) were 25% off, and 100% had the right sign. So rev-vdW-DF2 missed our pass mark (0.2 eV and 25%, with differences under 50% off and 85% right in sign). Trends between faces are barely tested. No measured case had a halogen, a precursor or a large ligand, or was on Mo or a compound.", "That check is of clean faces. Among spectators only two values were checked, water's binding among O on Ru and CO's barrier to burning among O on Rh (with 0.44 of a layer, against the measured 0.5), and the mean absolute error was 0.18 eV (20% of the mean size) in rev-vdW-DF2, 0.33 (37%) in r²SCAN+rVV10, 0.18 (21%) in optB88-vdW and 0.27 (30%) in RPBE. These are too few for a pass.", "A lower arrangement may exist. A fragment that is no step's reactant has seldom had such a start.", "Of 161 random states and tops on covered faces, a search twice as long from another seed found one lower by over 0.1 eV for 29 (18%), by 1.12 eV at most, and only a higher one for 25. It found one for 1 of the 2 that had none.", "In 14 random cases with no spin in the narrower cells, VASP's r²SCAN+rVV10 gave the saddles' heights over their two ends within 0.008 eV of this program's on average (1.0% of their mean size), and 0.04 eV at worst."], "search": "The learned potential PET-MAD relaxed 68 starts, and then 32 changes to the lowest. Another learned potential relaxed the lowest again. DFT relaxed 5 of the proposed structures.", "reaction": "CH4(g) → CH4*", "its_energy_eV": {"covered": {"rev-vdW-DF2": -0.2, "r²SCAN+rVV10": -0.22, "optB88-vdW": -0.26, "RPBE": 0.1, "range": "0.36 eV, 185% of their mean size (0.06 eV without RPBE)", "signs": "differ, but only by RPBE's"}, "clean": {"rev-vdW-DF2": -0.23, "r²SCAN+rVV10": -0.34, "optB88-vdW": -0.25, "RPBE": 0.11}}, "rise_from_the_clean_face_eV": {"rev-vdW-DF2": 0.03, "r²SCAN+rVV10": 0.12, "optB88-vdW": -0.02, "RPBE": -0.01, "range": "0.14 eV, of values near zero (0.14 eV without RPBE)", "signs": "too near zero to tell"}, "in_rev-vdW-DF2": {"bonded": "it lies clear of the slab", "bonded_on_the_clean_face": "no bond to the slab", "bonds_to_the_slab_Å": "none, and the nearest contact is 3.44 Å", "own_bonds_Å": {"C1–H2": 1.1, "C1–H3": 1.1, "C1–H4": 1.1, "C1–H5": 1.1}, "bader_charge_e": -0.03, "bader_charges_e": {"C1": -0.02, "H2": -0.0, "H3": -0.0, "H4": -0.01, "H5": -0.0}, "work_function_eV": {"the_layer_alone": 3.82, "with_it": 3.8}, "wavenumbers_cm-1": "32 43 68 85 99 158 1282 1288 1289 1501 1503 2927 3021 3045 3049", "to_the_nearest_spectators_Å": ["H5–H(l) 2.49", "H2–H(l) 2.73", "H4–H(l) 2.82"], "structure_Å": "C1 0.00 0.00 3.33; H2 -1.00 -0.14 3.75; H3 0.64 -0.85 3.60; H4 0.44 0.93 3.72; H5 -0.07 0.07 2.23; H(l) -2.45 -0.31 1.61; H(l) -1.89 -2.45 2.60; H(l) 1.94 3.04 2.62"}, "run_times": ["a search for a fragment's layers with the learned potential PET-MAD (138 atoms): 4,027 s on 16 vCPUs (AMD EPYC).", "anneals by molecular dynamics, and relaxations with a learned potential, and not DFT (98 atoms): 57 s on one shared H100.", "relaxations with a learned potential, and not DFT, 2 runs (98 to 103 atoms): 1 to 3 s each on one shared H100.", "rev-vdW-DF2 relaxation of a slab in our DFT code, 9 runs (98 to 103 atoms): 101 to 973 s each on 16 vCPUs (AMD EPYC, Intel Xeon).", "rev-vdW-DF2 single point on a slab in our DFT code, with a search for lower electronic states, 3 runs (98 to 103 atoms): 35 to 1,189 s each on 16 vCPUs (AMD EPYC, Intel Xeon).", "a search for a fragment's poses with the learned potential PET-MAD (71 atoms): 115 s on 16 vCPUs (AMD EPYC).", "a search for a fragment's poses among spectators with the learned potential PET-MAD (103 atoms): 554 s on 16 vCPUs (Intel Xeon).", "r²SCAN+rVV10 single point on a slab in our DFT code, with a search for lower electronic states, 2 runs (98 to 103 atoms): 159 to 221 s each on 16 vCPUs (AMD EPYC).", "optB88-vdW single point on a slab in our DFT code, with a search for lower electronic states, 2 runs (98 to 103 atoms): 76 to 98 s each on 16 vCPUs (AMD EPYC, Intel Xeon).", "RPBE single point on a slab in our DFT code, with a search for lower electronic states, 2 runs (98 to 103 atoms): 50 to 78 s each on 16 vCPUs (AMD EPYC).", "rev-vdW-DF2 force constants of an adsorbate by finite differences in our DFT code (103 atoms): 530 s on 16 vCPUs (AMD EPYC)."]}